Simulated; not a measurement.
{"formula": "TbFe3(BO3)4", "space_group": "R32", "property": "piezoelectric response", "method": {"name": "r²SCAN+U (U = 2.5 eV on Fe), from the Berry phases and stresses of strained cells, the Born charges and the vibrations at Γ, at 0 K, with those charges from Berry phases, and with the electronic permittivity in HSE06, in its magnetic order", "program": "our DFT code", "known_error": "In our tests of r²SCAN on three crystals like wurtzite, d₃₃ was 2 to 20% from the measured one, and a soft crystal's coefficients, or those whose electrons' and atoms' parts largely cancel, can be much further off; none of those tests used our PAW files with 4f in the core or was on a magnet."}, "notes": ["Perturbation theory here doesn't take r²SCAN with spin, so the electronic permittivity, on which k² and g rest in part, is HSE06's. In our tests HSE06's electronic permittivity was 5% below the measured one in MnO, and 7 to 25% below PBEsol+U's in four oxides.", "The coefficients are the independent ones of one domain, in Voigt's notation, with x along a and y in the plane of a and b. e is for a held strain, and d for a free crystal. Both change sign in the inverted crystal.", "The remaining notes are on the crystal's structure and ground state.", "Tb is calculated as trivalent, with its 4f electrons held in the core, so their moment and levels are left out. Its PAW file is pslibrary's, regenerated with an added f projector that was set by agreement with VASP.", "Tb's filled 4f level can really lie above the anions' bands, and narrow the gap greatly.", "In our tests on oxides, the gap in r²SCAN with a U missed measured ones by 0.5 eV on average, and was about as often too wide as too narrow.", "r²SCAN+U can choose the wrong magnetic order, or give one to a crystal that really has none."], "structure": {"cell": {"a": 9.56, "c": 7.58}, "sites": [["Tb", "3a", 0, 0, 0], ["Fe", "9d", 0.4518, 0, 0], ["B", "3b", 0, 0, 0.5], ["B", "9e", 0.5504, 0, 0.5], ["O", "9e", 0.1438, 0, 0.5], ["O", "9e", 0.4069, 0, 0.5], ["O", "18f", 0.0231, 0.8133, 0.1812]], "relaxed_in": "r²SCAN+U (U = 2.5 eV on Fe)", "starting_structure": "a calculated one from the Materials Project"}, "values": {"largest_longitudinal_e_C_per_m2": 0.89, "largest_longitudinal_d_pC_per_N": 9.0, "largest_shear_d_pC_per_N": 21.5, "size_of_hydrostatic_d_pC_per_N": 0.0, "largest_longitudinal_g_mV_m_per_N": 65.5, "largest_thickness_coupling_k2_percent": 2.0, "largest_shear_thickness_coupling_k2_percent": 10.6, "largest_clamped_film_e31f_C_per_m2": 1.52, "largest_harvesting_figure_GPa": 19.7, "e_C_per_m2": {"e11": -0.89, "e14": 0.34}, "d_pC_per_N": {"d11": -9.0, "d14": 17.3}, "elastic_constants_GPa": {"C11": 343, "C12": 188, "C13": 111, "C33": 219, "C44": 50.3, "C14": 29.4}}, "ground_state": {"method": "r²SCAN+U", "program": "our DFT code", "energy_above_hull_meV_per_atom": 19, "magnetic_order_without_4f_moments": "antiferromagnetic"}, "notes_on_the_results": {"notes": ["The longitudinal e is largest in size along a, at −0.89 C/m². Of that, +0.29 comes from the electrons with the atoms held, and −1.18 from the atoms' shifts, to which the vibration at 87 cm⁻¹ (55% Tb, 24% O and 18% Fe, by kinetic energy) gives −0.74.", "A plate's most nearly longitudinal thickness vibration has a coupling k² of up to 2.0%, with the plate's normal along a. Along it, the static permittivity with the cell held is 13.1, and the stiffness against stretching is 343 GPa. A shear thickness vibration's k² is up to 10.6%, with the normal along (x, y, z) = (0.00, −0.93, 0.36). Its motion is along (x, y, z) = (1.00, 0.00, 0.00), with an e of 0.89 C/m² in size and a stiffness at zero field of 54.2 GPa. The static permittivity along that normal is 14.0.", "In a film that its substrate holds in the plane, the transverse coefficient e₃₁,f, which is the charge on its faces for a stretch in the plane, is up to 1.52 C/m² in size, with the film's normal along a. With that normal, e₃₁,f is +1.52 C/m² for a stretch along (x, y, z) = (0.00, 0.95, 0.32), against +0.15 for one across that. Of the +1.52, −0.44 comes from the electrons with the atoms held, and +1.96 from the atoms' shifts, to which the vibration at 87 cm⁻¹ (55% Tb, 24% O and 18% Fe, by kinetic energy) gives +1.26. The harvesting figure e₃₁,f²/ε is up to 19.7 GPa, with the normal along a, where the film's relative permittivity is 13.4.", "In size, the largest longitudinal d is 9.0 pC/N, along a. The largest voltage coefficient g of a plate with electrodes on its faces, which is d over the free crystal's permittivity, both along its normal, is 65.5 mV m/N, along a. The largest shear coefficient of any cut is 21.5 pC/N in size, with the field along (x, y, z) = (0.00, −0.93, 0.37), and the shear in a plane that contains the field. The crystal isn't polar, so an equal pressure on all sides gives no polarisation.", "For comparison, the crystal was relaxed again and calculated wholly in PBEsol, with a U of 3.5 eV on Fe. Its volume there is 0.3% smaller. Its gap on the k-mesh is then 2.10 eV. That gives a largest longitudinal e of 0.93 C/m² and d of 11.0 pC/N. That relaxation, and any run in PBEsol with phonons or Berry phases, count in this record's times, but not in its values."]}, "run_times": {"this_property": ["Our DFT code, r²SCAN+U finite-difference Γ-point phonons with their ground state (40 atoms, 50 k-points, spin-polarised): 32 min on 16 vCPUs (AMD EPYC).", "Our DFT code, r²SCAN+U single point with Berry-phase polarisation, 30 runs (40 atoms, 4×4×4 k-mesh, spin-polarised): 22 to 70 s each on 16 vCPUs (AMD EPYC), summing to 28 min.", "Our DFT code, HSE06 single point (40 atoms, 3×3×3 k-mesh, spin-polarised): 6.3 min on 16 vCPUs (AMD EPYC).", "Our DFT code, HSE06 DFPT permittivity and Born charges with their ground state (40 atoms, 3×3×3 k-mesh, spin-polarised): 36 min on 32 vCPUs (AMD EPYC).", "Our DFT code, PBEsol+U single point (40 atoms, 3×3×3 k-mesh, spin-polarised): 27 s on 4 vCPUs (AMD EPYC).", "Our DFT code, PBEsol+U single point (40 atoms, 108 k-points, spin-polarised): 41 s on 16 vCPUs (AMD EPYC).", "Our DFT code, PBEsol+U relaxation (40 atoms, 3×3×3 k-mesh, spin-polarised, 5 steps): 52 s on 16 vCPUs (AMD EPYC).", "Our DFT code, PBEsol+U single point with band energies, 2 runs (40 atoms, 108 k-points, spin-polarised): 63 s (bands at 28 k-points) and 78 s (bands at 43 k-points) on 16 vCPUs (AMD EPYC).", "Our DFT code, PBEsol+U DFPT Γ-point phonons, permittivity and Born charges with their ground state (40 atoms, 50 k-points, 72-point k-mesh for the field's response in a reduced basis, spin-polarised): 64 min on 16 vCPUs (AMD EPYC).", "Our DFT code, PBEsol+U single point with Berry-phase polarisation, 5 runs (40 atoms, 4×4×4 k-mesh, spin-polarised): 1.7 to 3.3 min each on 16 vCPUs (AMD EPYC), summing to 14 min.", "Together these used 59 vCPU-hours."]}}